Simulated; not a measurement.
{"formula": "SrPaCl6", "space_group": "C2/m", "property": "magnetic ground state among collinear orders", "method": {"name": "r²SCAN+rVV10", "program": "dft", "known_error": "On compounds of Ce, Yb and the actinides in our tests, it told rightly whether a magnet has a net moment or is an antiferromagnet in 29 of 41, and gave moments to 30 of 43 that have no magnetic order. Its competing phases and elements may have used any of our builds. Put on one zero, their energies agreed within 0.13 meV per atom in nine of ten, but about one magnetic run in fifty ended in another state."}, "notes": ["The moments are spins alone, and a site's is that within a sphere whose radius is about 0.4 of its atom's shortest bond.", "The values with spin–orbit coupling rest on a further run, with no atom moved and the spins started along c. All the others leave it out.", "Few compounds of Pa have been made, so a missing competing phase is likelier than usual.", "A partly filled 5f shell has several states in r²SCAN, and a calculation can end in one that is up to 0.1 eV per atom above the lowest, with another gap and another ranking of the magnetic orders.", "The moments on protactinium are the spins alone, without the orbital moment, which opposes the spin and is usually as large or larger. The real moments on protactinium, and their order, may be quite different, or they may vanish.", "r²SCAN puts the filled 5f levels of protactinium too high and the empty ones too low, so the real gap may be much wider than r²SCAN's, as it was by 1.5 to 2 eV in our tests of three dioxides.", "With spin–orbit coupling a gap in r²SCAN+rVV10 is usually too narrow, so it needn't be nearer the real one than the gap without."], "caution": "Some of these results are doubtful; see the notes after them.", "structure": {"cell": {"a": 6.982, "b": 10.833, "c": 6.88, "beta": 104.64}, "sites": [["Sr", "2a", 0, 0, 0], ["Pa", "2d", 0, 0.5, 0.5], ["Cl", "4i", 0.2341, 0, 0.7126], ["Cl", "8j", 0.2143, 0.3341, 0.7468]], "relaxed_in": "r²SCAN+rVV10", "starting_structure": "a calculated one from the Open Quantum Materials Database"}, "values": {"magnetic_order": "ferromagnetic", "kind_of_order_is_decided_in_this_method": false, "net_moment_μB_per_formula_unit": 1.0, "magnetisation_T": 0.046, "site_moments_μB": {"Pa": 0.92}, "with_spin_orbit": {"sizes_of_spin_moments_μB": {"Pa": 0.86}, "net_spin_moment_μB_per_formula_unit": 0.94}, "without_it_on_the_same_k_points": {"sizes_of_spin_moments_μB": {"Pa": 0.92}, "net_spin_moment_μB_per_formula_unit": 1.0}}, "ground_state": {"method": "r²SCAN+rVV10", "program": "dft", "energy_above_hull_meV_per_atom": 57}, "notes_on_the_results": {"notes": ["The lowest orders that were compared lie within 1 meV per magnetic atom of each other, so in this method the crystal would order only below about 10 K, if at all, unless other pairs of spins couple more strongly.", "Another structure of this formula, one from Alexandria in space group R-3, lies 17 meV per atom below the crystal.", "The magnetic order is undecided, since the lowest states are too close to rank with confidence. One of them has opposed spins and no net moment, and the values are for another.", "This is the lowest state found from seven collinear starts. With the full k-points, and relaxed only where that promised a gain, the best other state, in which the share of Pa–Pa pairs that are opposed is none at 6.44 Å and all at 6.88 Å, lies within 0.1 meV per Pa of it. The gap depends on the order: in r²SCAN+rVV10 and on the same k-points, another state, with opposed spins and no net moment, has a gap that is 0.05 eV wider."]}}